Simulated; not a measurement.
{"formula": "SrMn6O12", "space_group": "C2/m", "property": "Bader charges", "method": {"name": "r²SCAN+U (U = 1.7 eV on Mn), with Bader's analysis of the density", "program": "our DFT code", "known_error": "In our tests on over 100 crystals, our DFT code's and VASP's mean charges of an element differed by 0.01 e in the median, and by about 0.3 e at most, in perchlorates, where our DFT code's match a calculation with all the electrons."}, "notes": ["Sites are numbered by element in the order of the structure's list, and are given only where an element's atoms differ by 0.05 e or more.", "A Bader charge is not an oxidation state: in a salt it's usually smaller, and in an alloy it also counts how the atoms share the space.", "Our own script averages the atoms' charges, and gives any maximum of the density on a bond between two like atoms of a non-metal or metalloid to those atoms.", "The remaining notes are on the crystal's structure and ground state.", "In our tests on oxides, the gap in r²SCAN with a U missed measured ones by 0.5 eV on average, and was about as often too wide as too narrow.", "r²SCAN+U can choose the wrong magnetic order, or give one to a crystal that really has none."], "values": {"mean_charges_e": {"Sr": 1.72, "Mn": 1.96, "O": -1.12}, "charges_of_unlike_sites_e": {"Mn1": 2.02, "Mn2": 1.99, "Mn3": 2.0, "Mn4": 1.87, "O1": -1.08, "O2": -1.11, "O3": -1.17, "O4": -1.14, "O5": -1.13, "O6": -1.08, "O7": -1.11, "O8": -1.17}, "mean_basin_volumes_Å3": {"Sr": 19.1, "Mn": 6.9, "O": 12.1}}, "structure": {"cell": {"a": 13.386, "b": 8.633, "c": 9.561, "beta": 131.48}, "sites": [["Sr", "4g", 0, 0.2265, 0], ["Mn", "4i", 0.1621, 0, 0.8174], ["Mn", "4i", 0.361, 0, 0.5396], ["Mn", "8j", 0.1447, 0.1665, 0.4733], ["Mn", "8j", 0.1629, 0.3324, 0.8158], ["O", "4i", 0.1378, 0, 0.5956], ["O", "4i", 0.1679, 0, 0.3608], ["O", "4i", 0.1968, 0, 0.0487], ["O", "4i", 0.4549, 0, 0.2577], ["O", "8j", 0.0385, 0.1634, 0.7354], ["O", "8j", 0.1363, 0.3361, 0.5848], ["O", "8j", 0.1625, 0.3265, 0.3499], ["O", "8j", 0.2138, 0.3344, 0.082]], "relaxed_in": "r²SCAN+U (U = 1.7 eV on Mn)", "starting_structure": "a guess, made by putting other elements into another crystal's structure, and relaxing or resizing it with learned potentials"}, "ground_state": {"method": "r²SCAN+U", "program": "our DFT code", "energy_above_hull_meV_per_atom": 0, "magnetic_order": "antiferromagnetic"}, "run_times": {"this_property": ["Our DFT code, r²SCAN+U single point with Bader charges (76 atoms, 50 k-points, spin-polarised): 5.9 min on 16 vCPUs (AMD EPYC)."]}}